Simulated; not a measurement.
{"formula": "Mg2FeO4", "space_group": "Cmmm", "property": "band gap", "method": {"name": "HSE06, without phonons or spin–orbit coupling", "program": "dft", "known_error": "In our tests on 44 magnetic insulators of 3d metals, HSE06 missed the measured gap, mostly an edge of absorption, by 0.7 eV on average, and was usually too wide."}, "notes": ["Whether the gap is direct is judged in the zone of the magnetic cell, which is twice as large as the crystal's primitive cell and folds its bands.", "Excitations within a partly filled d shell can absorb light far below this gap.", "The remaining notes are on the crystal's structure and ground state.", "r²SCAN+U can choose the wrong magnetic order, or give one to a crystal that really has none."], "values": {"band_gap_eV": 3.06, "gap_type": "indirect", "least_direct_gap_eV": 3.19, "sizes_of_the_largest_moments_within_atomic_spheres_μB": {"Fe": 1.91}}, "structure": {"cell": {"a": 5.966, "b": 8.188, "c": 2.919}, "sites": [["Mg", "4e", 0.25, 0.25, 0], ["Fe", "2c", 0.5, 0, 0.5], ["O", "4g", 0.2914, 0, 0], ["O", "4j", 0, 0.2725, 0.5]], "relaxed_in": "r²SCAN+U (U = 2.5 eV on Fe)", "starting_structure": "a calculated one from the Alexandria database"}, "ground_state": {"method": "r²SCAN+U", "program": "dft", "energy_above_hull_meV_per_atom": 65, "band_gap_eV": 1.83, "magnetic_order": "antiferromagnetic"}, "run_times": {"this_property": ["HSE06 single point with band energies (14 atoms, 48 k-points, bands at 7 k-points, spin-polarised): 36 s on 16 vCPUs (AMD EPYC)."]}}